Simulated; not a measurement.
{"formula": "Li2SrSe2", "space_group": "P-3m1", "property": "spin–orbit splittings at the band edges", "method": {"name": "r²SCAN with spin–orbit coupling", "program": "dft", "known_error": "In our tests on 11 semiconductors with no atom heavier than tellurium, r²SCAN's split-off energies were typically 5% under the measured ones (in Carrier and Wei, arXiv:cond-mat/0403409), while its gaps are usually too narrow, and its spin splittings have had only one test against measurement (Sakano et al., arXiv:1205.3005)."}, "notes": ["The bands, and so the gap, were made self-consistent with spin–orbit coupling, with no atom moved.", "The crystal has an inversion, which with time reversal keeps every level twofold, so no band's spins are split.", "The remaining notes are on the crystal's structure and ground state.", "The gap in r²SCAN is typically 20 to 30% too narrow, by our tests."], "structure": {"cell": {"a": 4.33, "c": 7.149}, "sites": [["Li", "2d", "1/3", "2/3", 0.3797], ["Sr", "1a", 0, 0, 0], ["Se", "2d", "1/3", "2/3", 0.7407]], "relaxed_in": "r²SCAN", "starting_structure": "a calculated one, made by putting other elements into a structure from the Materials Project or the Crystallography Open Database and relaxing it with the learned potential PET-OMat"}, "values": {"r²SCAN_gap_without_the_coupling_eV": 3.41, "r²SCAN_gap_with_the_coupling_eV": 3.28, "valence_top_at": "Γ", "conduction_bottom_at": "M", "valence_split_off_energy_eV": 0.39, "valence_spin_splitting_meV": 0, "valence_spin_splitting_coefficient_α_eV_Å": 0, "conduction_spin_splitting_meV": 0, "conduction_spin_splitting_coefficient_α_eV_Å": 0}, "ground_state": {"method": "r²SCAN", "program": "dft", "energy_above_hull_meV_per_atom": 12, "magnetic_order": "none"}, "notes_on_the_results": {"notes": ["Without the coupling, the valence edge at Γ has three levels within 84 meV. With it, the second pair of levels there lies 52 meV lower than the first, and the third 419 meV lower. That fits one threefold level which the crystal field has split, with a split-off energy of 387 meV, though the levels' orbitals weren't examined.", "Without the coupling, the conduction edge isn't a threefold level that lies clear of the other bands, so it gets no split-off energy."]}, "run_times": {"this_property": ["r²SCAN+SOC single point with band energies (5 atoms, 108 k-points, with a search for the band edges over many further k-points): 5 s on 16 vCPUs (Intel Xeon)."]}}